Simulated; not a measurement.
{"series": "the step X• + H₂ → X–H + H (X is the site's own atom), at the dangling bonds in a stack of Al₂O₃ on 4H-SiC(0001)", "what_changes": "the site", "about": "These values are gathered from the members' own records, and the series may have further members that aren't given here. A pair of members is compared in the methods that have both. The methods disagree on it if two put it in opposite orders, each by more than any stated margin, and it's otherwise too close to tell if one is within that margin. Signs are counted likewise. A percentage is null where the mean size is within the margin. Agreement between methods doesn't show that they're right.", "quantities": [{"quantity": "the barrier from the start, in eV", "methods_and_checks": ["Plane-wave PAW DFT, with waves that fade out about a cutoff of 510 eV and end at 561, the one k-point (¼, ¼, ¼) and 0.01 eV of Gaussian smearing. A learned potential proposed each route, and r²SCAN and HSE06 each relaxed its ends and its elastic band, unless a member's note says otherwise. The other hybrids are single points on HSE06's path, and the other functionals on r²SCAN's. Each member has its own lowest route, so the partner atoms can differ, as well as what the series changes. A route has a start and an end. Each is this route's own local minimum, with the reactants or the products side by side, and their lowest form can lie well under it. A site alone was relaxed once from the clean stack's structure, with no search for lower forms. Against 10 measured activation energies of H₂'s reaction with dangling bonds and of the H's loss, with zero-point terms, HSE06 was 0.35 eV off on average (16% of their size). That missed our marks, but beat predicting no change between like cases. The others' mean misses were: HISS 0.36 eV (17%), r²SCAN 0.39 eV (18%). At the Si and Ge of a channel, its barriers counted from H₂ in the gas were on average 0.33 eV too low (21%), and its energies to free an H atom 0.48 eV too high (18%). Some of the measured barriers count from H₂ dissolved in the oxide, which could move that first error by 0.1 eV (6%) either way. Those are all in Si, SiGe, SiC or SiO₂, and no other material's, passivant's or step's energy was checked. On Al₂O₃ on 4H-SiC(0001): The disorder of so small a cell leaves a built-in field of about 0.9 V/nm in the film, in HSE06, which shifts its levels with depth."], "members": [{"member": "a dangling bond on C, backed by three Si, at H169, 0.9 Å into the 4H-SiC from interface 2, the C face, (000-1), of 4H-SiC under Al₂O₃", "note": "In HSE06 and r²SCAN the H that is given off ends bonded to Al244, and not as a free atom. In r²SCAN the start lies under 0.03 eV below the top, and so is hardly a minimum. In r²SCAN another route's end, with the products placed otherwise, lies 0.07 eV under this one's, so the barrier from there is that much higher.", "HSE06": 0.03, "HISS": 0.1, "LC-ωPBE": 0.09, "r²SCAN": 0.02, "r²SCAN+rVV10": 0.02, "RPBE": 0.0}, {"member": "a dangling bond on Si, backed by three C, at H151, 0.9 Å into the 4H-SiC from interface 1, the Si face, (0001), of 4H-SiC under Al₂O₃", "note": "In HSE06 and r²SCAN the end reacted as it relaxed, so it was relaxed again with H286–H287 held apart, at about a learned potential's distance. It is no minimum, and energies that count from it depend on that distance. In HSE06 and r²SCAN the program warned that the band's barrier is doubtful. In HSE06 and r²SCAN no point of the path is higher than its end, which stands for the top. In r²SCAN the start's H₂ is stretched, so it is bound to the site and not free.", "HSE06": 0.26, "HISS": 0.23, "LC-ωPBE": 0.16, "r²SCAN": 0.23, "r²SCAN+rVV10": 0.23, "RPBE": 0.32}, {"member": "a dangling bond on Si, backed by three C, at H158, 0.8 Å into the 4H-SiC from interface 1, the Si face, (0001), of 4H-SiC under Al₂O₃", "HSE06": 0.56, "HISS": 0.54, "LC-ωPBE": 0.52, "r²SCAN": 0.52, "r²SCAN+rVV10": 0.51, "RPBE": 0.65}], "agreement": {"margin": 0.05, "all methods": {"on_each_member's_sign": {"agree": 2, "disagree": 0, "too_close_to_tell": 1}, "on_each_pair's_order": {"agree": 3, "disagree": 0}}, "HISS against HSE06": {"on_each_member's_sign": {"agree": 2, "disagree": 0, "too_close_to_tell": 1}, "on_each_pair's_order": {"agree": 3, "disagree": 0}, "mean_difference": 0.00667, "mean_absolute_difference_as_percent_of_the_mean_size": 14.1, "mean_absolute_difference_in_changes_between_members_as_percent_of_their_mean_size": 18.9}, "LC-ωPBE against HSE06": {"on_each_member's_sign": {"agree": 2, "disagree": 0, "too_close_to_tell": 1}, "on_each_pair's_order": {"agree": 3, "disagree": 0}, "mean_difference": -0.0267, "mean_absolute_difference_as_percent_of_the_mean_size": 23.5, "mean_absolute_difference_in_changes_between_members_as_percent_of_their_mean_size": 30.2}, "r²SCAN against HSE06": {"on_each_member's_sign": {"agree": 2, "disagree": 0, "too_close_to_tell": 1}, "on_each_pair's_order": {"agree": 3, "disagree": 0}, "mean_difference": -0.0267, "mean_absolute_difference_as_percent_of_the_mean_size": 9.4, "mean_absolute_difference_in_changes_between_members_as_percent_of_their_mean_size": 5.7}, "r²SCAN+rVV10 against HSE06": {"on_each_member's_sign": {"agree": 2, "disagree": 0, "too_close_to_tell": 1}, "on_each_pair's_order": {"agree": 3, "disagree": 0}, "mean_difference": -0.03, "mean_absolute_difference_as_percent_of_the_mean_size": 10.6, "mean_absolute_difference_in_changes_between_members_as_percent_of_their_mean_size": 7.5}, "RPBE against HSE06": {"on_each_member's_sign": {"agree": 2, "disagree": 0, "too_close_to_tell": 1}, "on_each_pair's_order": {"agree": 3, "disagree": 0}, "mean_difference": 0.04, "mean_absolute_difference_as_percent_of_the_mean_size": 21.2, "mean_absolute_difference_in_changes_between_members_as_percent_of_their_mean_size": 22.6}}}, {"quantity": "the reverse barrier, in eV", "methods_and_checks": ["Plane-wave PAW DFT, with waves that fade out about a cutoff of 510 eV and end at 561, the one k-point (¼, ¼, ¼) and 0.01 eV of Gaussian smearing. A learned potential proposed each route, and r²SCAN and HSE06 each relaxed its ends and its elastic band, unless a member's note says otherwise. The other hybrids are single points on HSE06's path, and the other functionals on r²SCAN's. Each member has its own lowest route, so the partner atoms can differ, as well as what the series changes. A route has a start and an end. Each is this route's own local minimum, with the reactants or the products side by side, and their lowest form can lie well under it. A site alone was relaxed once from the clean stack's structure, with no search for lower forms. Against 10 measured activation energies of H₂'s reaction with dangling bonds and of the H's loss, with zero-point terms, HSE06 was 0.35 eV off on average (16% of their size). That missed our marks, but beat predicting no change between like cases. The others' mean misses were: HISS 0.36 eV (17%), r²SCAN 0.39 eV (18%). At the Si and Ge of a channel, its barriers counted from H₂ in the gas were on average 0.33 eV too low (21%), and its energies to free an H atom 0.48 eV too high (18%). Some of the measured barriers count from H₂ dissolved in the oxide, which could move that first error by 0.1 eV (6%) either way. Those are all in Si, SiGe, SiC or SiO₂, and no other material's, passivant's or step's energy was checked. On Al₂O₃ on 4H-SiC(0001): The disorder of so small a cell leaves a built-in field of about 0.9 V/nm in the film, in HSE06, which shifts its levels with depth."], "members": [{"member": "a dangling bond on C, backed by three Si, at H169, 0.9 Å into the 4H-SiC from interface 2, the C face, (000-1), of 4H-SiC under Al₂O₃", "note": "In HSE06 and r²SCAN the H that is given off ends bonded to Al244, and not as a free atom. In r²SCAN the start lies under 0.03 eV below the top, and so is hardly a minimum. In r²SCAN another route's end, with the products placed otherwise, lies 0.07 eV under this one's, so the barrier from there is that much higher.", "HSE06": 0.36, "HISS": 0.35, "LC-ωPBE": 0.4, "r²SCAN": 0.29, "r²SCAN+rVV10": 0.29, "RPBE": 0.33}, {"member": "a dangling bond on Si, backed by three C, at H151, 0.9 Å into the 4H-SiC from interface 1, the Si face, (0001), of 4H-SiC under Al₂O₃", "note": "In HSE06 and r²SCAN the end reacted as it relaxed, so it was relaxed again with H286–H287 held apart, at about a learned potential's distance. It is no minimum, and energies that count from it depend on that distance. In HSE06 and r²SCAN the program warned that the band's barrier is doubtful. In HSE06 and r²SCAN no point of the path is higher than its end, which stands for the top. In r²SCAN the start's H₂ is stretched, so it is bound to the site and not free.", "HSE06": 0.0, "HISS": 0.0, "LC-ωPBE": 0.0, "r²SCAN": 0.0, "r²SCAN+rVV10": 0.0, "RPBE": 0.0}, {"member": "a dangling bond on Si, backed by three C, at H158, 0.8 Å into the 4H-SiC from interface 1, the Si face, (0001), of 4H-SiC under Al₂O₃", "HSE06": 0.08, "HISS": 0.1, "LC-ωPBE": 0.15, "r²SCAN": 0.08, "r²SCAN+rVV10": 0.08, "RPBE": 0.1}], "agreement": {"margin": 0.05, "all methods": {"on_each_member's_sign": {"agree": 2, "disagree": 0, "too_close_to_tell": 1}, "on_each_pair's_order": {"agree": 3, "disagree": 0}}, "HISS against HSE06": {"on_each_member's_sign": {"agree": 2, "disagree": 0, "too_close_to_tell": 1}, "on_each_pair's_order": {"agree": 3, "disagree": 0}, "mean_difference": 0.00333, "mean_absolute_difference_as_percent_of_the_mean_size": 6.8, "mean_absolute_difference_in_changes_between_members_as_percent_of_their_mean_size": 8.3}, "LC-ωPBE against HSE06": {"on_each_member's_sign": {"agree": 2, "disagree": 0, "too_close_to_tell": 1}, "on_each_pair's_order": {"agree": 3, "disagree": 0}, "mean_difference": 0.0367, "mean_absolute_difference_as_percent_of_the_mean_size": 25.0, "mean_absolute_difference_in_changes_between_members_as_percent_of_their_mean_size": 19.4}, "r²SCAN against HSE06": {"on_each_member's_sign": {"agree": 2, "disagree": 0, "too_close_to_tell": 1}, "on_each_pair's_order": {"agree": 3, "disagree": 0}, "mean_difference": -0.0233, "mean_absolute_difference_as_percent_of_the_mean_size": 15.9, "mean_absolute_difference_in_changes_between_members_as_percent_of_their_mean_size": 19.4}, "r²SCAN+rVV10 against HSE06": {"on_each_member's_sign": {"agree": 2, "disagree": 0, "too_close_to_tell": 1}, "on_each_pair's_order": {"agree": 3, "disagree": 0}, "mean_difference": -0.0233, "mean_absolute_difference_as_percent_of_the_mean_size": 15.9, "mean_absolute_difference_in_changes_between_members_as_percent_of_their_mean_size": 19.4}, "RPBE against HSE06": {"on_each_member's_sign": {"agree": 2, "disagree": 0, "too_close_to_tell": 1}, "on_each_pair's_order": {"agree": 3, "disagree": 0}, "mean_difference": -0.00333, "mean_absolute_difference_as_percent_of_the_mean_size": 11.4, "mean_absolute_difference_in_changes_between_members_as_percent_of_their_mean_size": 13.9}}}, {"quantity": "the reaction energy, in eV", "methods_and_checks": ["Plane-wave PAW DFT, with waves that fade out about a cutoff of 510 eV and end at 561, the one k-point (¼, ¼, ¼) and 0.01 eV of Gaussian smearing. A learned potential proposed each route, and r²SCAN and HSE06 each relaxed its ends and its elastic band, unless a member's note says otherwise. The other hybrids are single points on HSE06's path, and the other functionals on r²SCAN's. Each member has its own lowest route, so the partner atoms can differ, as well as what the series changes. A route has a start and an end. Each is this route's own local minimum, with the reactants or the products side by side, and their lowest form can lie well under it. A site alone was relaxed once from the clean stack's structure, with no search for lower forms. Against 10 measured activation energies of H₂'s reaction with dangling bonds and of the H's loss, with zero-point terms, HSE06 was 0.35 eV off on average (16% of their size). That missed our marks, but beat predicting no change between like cases. The others' mean misses were: HISS 0.36 eV (17%), r²SCAN 0.39 eV (18%). At the Si and Ge of a channel, its barriers counted from H₂ in the gas were on average 0.33 eV too low (21%), and its energies to free an H atom 0.48 eV too high (18%). Some of the measured barriers count from H₂ dissolved in the oxide, which could move that first error by 0.1 eV (6%) either way. Those are all in Si, SiGe, SiC or SiO₂, and no other material's, passivant's or step's energy was checked. On Al₂O₃ on 4H-SiC(0001): The disorder of so small a cell leaves a built-in field of about 0.9 V/nm in the film, in HSE06, which shifts its levels with depth."], "members": [{"member": "a dangling bond on C, backed by three Si, at H169, 0.9 Å into the 4H-SiC from interface 2, the C face, (000-1), of 4H-SiC under Al₂O₃", "note": "In HSE06 and r²SCAN the H that is given off ends bonded to Al244, and not as a free atom. In r²SCAN the start lies under 0.03 eV below the top, and so is hardly a minimum. In r²SCAN another route's end, with the products placed otherwise, lies 0.07 eV under this one's, so the barrier from there is that much higher.", "HSE06": -0.33, "HISS": -0.25, "LC-ωPBE": -0.31, "r²SCAN": -0.27, "r²SCAN+rVV10": -0.27, "RPBE": -0.33}, {"member": "a dangling bond on Si, backed by three C, at H151, 0.9 Å into the 4H-SiC from interface 1, the Si face, (0001), of 4H-SiC under Al₂O₃", "note": "In HSE06 and r²SCAN the end reacted as it relaxed, so it was relaxed again with H286–H287 held apart, at about a learned potential's distance. It is no minimum, and energies that count from it depend on that distance. In HSE06 and r²SCAN the program warned that the band's barrier is doubtful. In HSE06 and r²SCAN no point of the path is higher than its end, which stands for the top. In r²SCAN the start's H₂ is stretched, so it is bound to the site and not free.", "HSE06": 0.26, "HISS": 0.23, "LC-ωPBE": 0.16, "r²SCAN": 0.23, "r²SCAN+rVV10": 0.23, "RPBE": 0.32}, {"member": "a dangling bond on Si, backed by three C, at H158, 0.8 Å into the 4H-SiC from interface 1, the Si face, (0001), of 4H-SiC under Al₂O₃", "HSE06": 0.47, "HISS": 0.44, "LC-ωPBE": 0.37, "r²SCAN": 0.44, "r²SCAN+rVV10": 0.43, "RPBE": 0.55}], "agreement": {"margin": 0.05, "all methods": {"on_each_member's_sign": {"agree": 3, "disagree": 0}, "on_each_pair's_order": {"agree": 3, "disagree": 0}}, "HISS against HSE06": {"on_each_member's_sign": {"agree": 3, "disagree": 0}, "on_each_pair's_order": {"agree": 3, "disagree": 0}, "mean_difference": 0.00667, "mean_absolute_difference_as_percent_of_the_mean_size": 13.2, "mean_absolute_difference_in_changes_between_members_as_percent_of_their_mean_size": 13.8}, "LC-ωPBE against HSE06": {"on_each_member's_sign": {"agree": 3, "disagree": 0}, "on_each_pair's_order": {"agree": 3, "disagree": 0}, "mean_difference": -0.06, "mean_absolute_difference_as_percent_of_the_mean_size": 20.8, "mean_absolute_difference_in_changes_between_members_as_percent_of_their_mean_size": 15.0}, "r²SCAN against HSE06": {"on_each_member's_sign": {"agree": 3, "disagree": 0}, "on_each_pair's_order": {"agree": 3, "disagree": 0}, "mean_difference": 0.0, "mean_absolute_difference_as_percent_of_the_mean_size": 11.3, "mean_absolute_difference_in_changes_between_members_as_percent_of_their_mean_size": 11.2}, "r²SCAN+rVV10 against HSE06": {"on_each_member's_sign": {"agree": 3, "disagree": 0}, "on_each_pair's_order": {"agree": 3, "disagree": 0}, "mean_difference": -0.00333, "mean_absolute_difference_as_percent_of_the_mean_size": 12.3, "mean_absolute_difference_in_changes_between_members_as_percent_of_their_mean_size": 12.5}, "RPBE against HSE06": {"on_each_member's_sign": {"agree": 3, "disagree": 0}, "on_each_pair's_order": {"agree": 3, "disagree": 0}, "mean_difference": 0.0467, "mean_absolute_difference_as_percent_of_the_mean_size": 13.2, "mean_absolute_difference_in_changes_between_members_as_percent_of_their_mean_size": 10.0}}}, {"quantity": "the top's height over the separated reactants, with the site neutral, any molecule in the gas and any carrier at the band edge of 4H-SiC, in eV", "methods_and_checks": ["Plane-wave PAW DFT, with waves that fade out about a cutoff of 510 eV and end at 561, the one k-point (¼, ¼, ¼) and 0.01 eV of Gaussian smearing. A learned potential proposed each route, and r²SCAN and HSE06 each relaxed its ends and its elastic band, unless a member's note says otherwise. The other hybrids are single points on HSE06's path, and the other functionals on r²SCAN's. Each member has its own lowest route, so the partner atoms can differ, as well as what the series changes. A route has a start and an end. Each is this route's own local minimum, with the reactants or the products side by side, and their lowest form can lie well under it. A site alone was relaxed once from the clean stack's structure, with no search for lower forms. Against 10 measured activation energies of H₂'s reaction with dangling bonds and of the H's loss, with zero-point terms, HSE06 was 0.35 eV off on average (16% of their size). That missed our marks, but beat predicting no change between like cases. The others' mean misses were: HISS 0.36 eV (17%), r²SCAN 0.39 eV (18%). At the Si and Ge of a channel, its barriers counted from H₂ in the gas were on average 0.33 eV too low (21%), and its energies to free an H atom 0.48 eV too high (18%). Some of the measured barriers count from H₂ dissolved in the oxide, which could move that first error by 0.1 eV (6%) either way. Those are all in Si, SiGe, SiC or SiO₂, and no other material's, passivant's or step's energy was checked. On Al₂O₃ on 4H-SiC(0001): The disorder of so small a cell leaves a built-in field of about 0.9 V/nm in the film, in HSE06, which shifts its levels with depth."], "members": [{"member": "a dangling bond on C, backed by three Si, at H169, 0.9 Å into the 4H-SiC from interface 2, the C face, (000-1), of 4H-SiC under Al₂O₃", "note": "In HSE06 and r²SCAN the H that is given off ends bonded to Al244, and not as a free atom. In r²SCAN the start lies under 0.03 eV below the top, and so is hardly a minimum. In r²SCAN another route's end, with the products placed otherwise, lies 0.07 eV under this one's, so the barrier from there is that much higher.", "HSE06": 0.95, "HISS": 0.99, "LC-ωPBE": 1.03, "r²SCAN": 0.9, "r²SCAN+rVV10": 0.79, "RPBE": 1.29}, {"member": "a dangling bond on Si, backed by three C, at H151, 0.9 Å into the 4H-SiC from interface 1, the Si face, (0001), of 4H-SiC under Al₂O₃", "note": "In HSE06 and r²SCAN the end reacted as it relaxed, so it was relaxed again with H286–H287 held apart, at about a learned potential's distance. It is no minimum, and energies that count from it depend on that distance. In HSE06 and r²SCAN the program warned that the band's barrier is doubtful. In HSE06 and r²SCAN no point of the path is higher than its end, which stands for the top. In r²SCAN the start's H₂ is stretched, so it is bound to the site and not free.", "HSE06": 1.18, "HISS": 1.13, "LC-ωPBE": 1.12, "r²SCAN": 1.1, "r²SCAN+rVV10": 0.98, "RPBE": 1.56}, {"member": "a dangling bond on Si, backed by three C, at H158, 0.8 Å into the 4H-SiC from interface 1, the Si face, (0001), of 4H-SiC under Al₂O₃", "HSE06": 0.8, "HISS": 0.75, "LC-ωPBE": 0.76, "r²SCAN": 0.7, "r²SCAN+rVV10": 0.57, "RPBE": 1.15}], "agreement": {"margin": 0.05, "all methods": {"on_each_member's_sign": {"agree": 3, "disagree": 0}, "on_each_pair's_order": {"agree": 3, "disagree": 0}}, "HISS against HSE06": {"on_each_member's_sign": {"agree": 3, "disagree": 0}, "on_each_pair's_order": {"agree": 3, "disagree": 0}, "mean_difference": -0.02, "mean_absolute_difference_as_percent_of_the_mean_size": 4.8, "mean_absolute_difference_in_changes_between_members_as_percent_of_their_mean_size": 23.7}, "LC-ωPBE against HSE06": {"on_each_member's_sign": {"agree": 3, "disagree": 0}, "on_each_pair's_order": {"agree": 3, "disagree": 0}, "mean_difference": -0.00667, "mean_absolute_difference_as_percent_of_the_mean_size": 6.1, "mean_absolute_difference_in_changes_between_members_as_percent_of_their_mean_size": 36.8}, "r²SCAN against HSE06": {"on_each_member's_sign": {"agree": 3, "disagree": 0}, "on_each_pair's_order": {"agree": 3, "disagree": 0}, "mean_difference": -0.0767, "mean_absolute_difference_as_percent_of_the_mean_size": 7.8, "mean_absolute_difference_in_changes_between_members_as_percent_of_their_mean_size": 13.2}, "r²SCAN+rVV10 against HSE06": {"on_each_member's_sign": {"agree": 3, "disagree": 0}, "on_each_pair's_order": {"agree": 3, "disagree": 0}, "mean_difference": -0.197, "mean_absolute_difference_as_percent_of_the_mean_size": 20.1, "mean_absolute_difference_in_changes_between_members_as_percent_of_their_mean_size": 18.4}, "RPBE against HSE06": {"on_each_member's_sign": {"agree": 3, "disagree": 0}, "on_each_pair's_order": {"agree": 3, "disagree": 0}, "mean_difference": 0.357, "mean_absolute_difference_as_percent_of_the_mean_size": 36.5, "mean_absolute_difference_in_changes_between_members_as_percent_of_their_mean_size": 10.5}}}, {"quantity": "the reaction energy between the separated reactants and products, in eV", "methods_and_checks": ["Plane-wave PAW DFT, with waves that fade out about a cutoff of 510 eV and end at 561, the one k-point (¼, ¼, ¼) and 0.01 eV of Gaussian smearing. A learned potential proposed each route, and r²SCAN and HSE06 each relaxed its ends and its elastic band, unless a member's note says otherwise. The other hybrids are single points on HSE06's path, and the other functionals on r²SCAN's. Each member has its own lowest route, so the partner atoms can differ, as well as what the series changes. A route has a start and an end. Each is this route's own local minimum, with the reactants or the products side by side, and their lowest form can lie well under it. A site alone was relaxed once from the clean stack's structure, with no search for lower forms. Against 10 measured activation energies of H₂'s reaction with dangling bonds and of the H's loss, with zero-point terms, HSE06 was 0.35 eV off on average (16% of their size). That missed our marks, but beat predicting no change between like cases. The others' mean misses were: HISS 0.36 eV (17%), r²SCAN 0.39 eV (18%). At the Si and Ge of a channel, its barriers counted from H₂ in the gas were on average 0.33 eV too low (21%), and its energies to free an H atom 0.48 eV too high (18%). Some of the measured barriers count from H₂ dissolved in the oxide, which could move that first error by 0.1 eV (6%) either way. Those are all in Si, SiGe, SiC or SiO₂, and no other material's, passivant's or step's energy was checked. On Al₂O₃ on 4H-SiC(0001): The disorder of so small a cell leaves a built-in field of about 0.9 V/nm in the film, in HSE06, which shifts its levels with depth."], "members": [{"member": "a dangling bond on C, backed by three Si, at H169, 0.9 Å into the 4H-SiC from interface 2, the C face, (000-1), of 4H-SiC under Al₂O₃", "note": "In HSE06 and r²SCAN the H that is given off ends bonded to Al244, and not as a free atom. In r²SCAN the start lies under 0.03 eV below the top, and so is hardly a minimum. In r²SCAN another route's end, with the products placed otherwise, lies 0.07 eV under this one's, so the barrier from there is that much higher.", "HSE06": 0.26, "HISS": 0.22, "LC-ωPBE": 0.16, "r²SCAN": 0.45, "r²SCAN+rVV10": 0.4, "RPBE": 0.55}, {"member": "a dangling bond on Si, backed by three C, at H151, 0.9 Å into the 4H-SiC from interface 1, the Si face, (0001), of 4H-SiC under Al₂O₃", "note": "In HSE06 and r²SCAN the end reacted as it relaxed, so it was relaxed again with H286–H287 held apart, at about a learned potential's distance. It is no minimum, and energies that count from it depend on that distance. In HSE06 and r²SCAN the program warned that the band's barrier is doubtful. In HSE06 and r²SCAN no point of the path is higher than its end, which stands for the top. In r²SCAN the start's H₂ is stretched, so it is bound to the site and not free.", "HSE06": 0.79, "HISS": 0.69, "LC-ωPBE": 0.67, "r²SCAN": 0.9, "r²SCAN+rVV10": 0.87, "RPBE": 1.08}, {"member": "a dangling bond on Si, backed by three C, at H158, 0.8 Å into the 4H-SiC from interface 1, the Si face, (0001), of 4H-SiC under Al₂O₃", "HSE06": 0.64, "HISS": 0.56, "LC-ωPBE": 0.53, "r²SCAN": 0.74, "r²SCAN+rVV10": 0.71, "RPBE": 0.88}], "agreement": {"margin": 0.05, "all methods": {"on_each_member's_sign": {"agree": 3, "disagree": 0}, "on_each_pair's_order": {"agree": 3, "disagree": 0}}, "HISS against HSE06": {"on_each_member's_sign": {"agree": 3, "disagree": 0}, "on_each_pair's_order": {"agree": 3, "disagree": 0}, "mean_difference": -0.0733, "mean_absolute_difference_as_percent_of_the_mean_size": 13.0, "mean_absolute_difference_in_changes_between_members_as_percent_of_their_mean_size": 11.3}, "LC-ωPBE against HSE06": {"on_each_member's_sign": {"agree": 3, "disagree": 0}, "on_each_pair's_order": {"agree": 3, "disagree": 0}, "mean_difference": -0.11, "mean_absolute_difference_as_percent_of_the_mean_size": 19.5, "mean_absolute_difference_in_changes_between_members_as_percent_of_their_mean_size": 3.8}, "r²SCAN against HSE06": {"on_each_member's_sign": {"agree": 3, "disagree": 0}, "on_each_pair's_order": {"agree": 3, "disagree": 0}, "mean_difference": 0.133, "mean_absolute_difference_as_percent_of_the_mean_size": 23.7, "mean_absolute_difference_in_changes_between_members_as_percent_of_their_mean_size": 17.0}, "r²SCAN+rVV10 against HSE06": {"on_each_member's_sign": {"agree": 3, "disagree": 0}, "on_each_pair's_order": {"agree": 3, "disagree": 0}, "mean_difference": 0.0967, "mean_absolute_difference_as_percent_of_the_mean_size": 17.2, "mean_absolute_difference_in_changes_between_members_as_percent_of_their_mean_size": 13.2}, "RPBE against HSE06": {"on_each_member's_sign": {"agree": 3, "disagree": 0}, "on_each_pair's_order": {"agree": 3, "disagree": 0}, "mean_difference": 0.273, "mean_absolute_difference_as_percent_of_the_mean_size": 48.5, "mean_absolute_difference_in_changes_between_members_as_percent_of_their_mean_size": 9.4}}}]}